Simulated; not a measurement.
{"formula": "Cs2Tm2HfTe6", "space_group": "C2/m", "property": "relaxed structure and formation energy", "method": {"name": "r²SCAN+rVV10", "program": "our DFT code"}, "notes": ["A learned potential took the relaxation's first steps, and DFT finished it. No distortion of lower symmetry was looked for, except any that an order of spins or orbitals brings, so the crystal may be unstable against one.", "The values with spin–orbit coupling rest on a further run, with no atom moved. All the others leave it out. In our tests on six compounds, our DFT code and VASP differed by 0.01 eV per atom on average in the coupling's effect on the formation energy.", "The hull is built from a list of measured and predicted phases of these elements, in the same method. Most of those were relaxed by a learned potential and then loosely by DFT, which in a few left the potential's cell as it was.", "A label such as Te1 counts that element's sites, in the structure's order.", "The formation energy is relative to bcc Cs, hcp Tm (taken without spin, though weak 5d moments would lower that metal by about 25 meV per atom in r²SCAN with 4f frozen), hcp Hf and trigonal Te.", "Our list of phases has no other structure of this formula, so none was compared.", "Tm is calculated as trivalent, with its 4f electrons held in the core, so their moment and levels are left out. Its PAW file is pslibrary's, regenerated with an added f projector that was set by agreement with VASP.", "Holding 4f in the core leaves false steps in formation energy from one lanthanide to the next. The energy above the hull mostly cancels these steps. A frozen 4f shell overstates the lanthanides' contraction. In our r²SCAN tests against measured cells, insulators' volumes were typically 2% too large with Pr or Nd and 1 to 2% too small with Dy to Tm, against 0.5% too large with Y, La or Lu. Tm's empty 4f level may really lie below the conduction band, and narrow the gap.", "Without spin–orbit coupling, a narrow gap in r²SCAN+rVV10 of a compound of Sb, Te, Hg or Tl can be too wide as well as too narrow.", "With spin–orbit coupling a gap in r²SCAN+rVV10 is usually too narrow, so it needn't be nearer the real one than the gap without.", "Its values with spin–orbit coupling are our DFT code's without it, plus the changes that VASP finds in r²SCAN, since our DFT code can't add it with our PAW files that hold 4f electrons in the core."], "structure": {"cell": {"a": 7.411, "b": 12.826, "c": 9.407, "beta": 105.98}, "sites": [["Cs", "4g", 0, 0.1705, 0], ["Tm", "4h", 0, 0.332, 0.5], ["Hf", "2c", 0, 0, 0.5], ["Te", "4i", 0.2581, 0, 0.3146], ["Te", "8j", 0.2273, 0.1586, 0.6874]], "relaxed_in": "r²SCAN+rVV10", "before_relaxation": {"source": "a calculated one from the Alexandria database", "space_group": "C2/m", "cell": {"a": 7.499, "b": 12.955, "c": 9.529, "beta": 105.93}, "sites": [["Cs", "4g", 0, 0.1702, 0], ["Tm", "4h", 0, 0.332, 0.5], ["Hf", "2c", 0, 0, 0.5], ["Te", "4i", 0.2571, 0, 0.3165], ["Te", "8j", 0.2261, 0.1585, 0.6855]]}}, "values": {"formation_energy_eV_per_atom": -1.448, "energy_above_hull_meV_per_atom": 7, "band_gap_eV": 1.08, "gap_is_direct": false, "least_direct_gap_eV": 1.56, "density_g_per_cm3": 5.98, "volume_Å3_per_atom": 39.08, "magnetic_order_without_4f_moments": "none", "formation_energy_with_spin_orbit_eV_per_atom": -1.434, "band_gap_with_spin_orbit_eV": 0.76, "least_direct_gap_with_spin_orbit_eV": 1.19, "dimensions_of_bonding": 3, "is_polar": false, "nearest_neighbours_Å": {"Hf–Te": 2.91, "Tm–Te": 3.03, "Cs–Te": 3.75}, "neighbours": {"Cs": "6 Te (2 at 3.75, 2 at 3.77 and 2 at 3.78 Å)", "Tm": "6 Te (4 at 3.03 and 2 at 3.04 Å) [TmTe₆ octahedron, angles 86 to 93°]", "Hf": "6 Te (4 at 2.91 and 2 at 2.92 Å) [HfTe₆ octahedron]", "Te1": "1 Hf at 2.92 Å, 2 Tm at 3.03 Å and 2 Cs at 3.75 Å", "Te2": "1 Hf at 2.91 Å, 2 Tm at 3.03 and 3.04 Å and 2 Cs at 3.77 and 3.78 Å"}, "lowest_mixture_of_other_formulas": [{"formula": "CsTmTe2", "space_group": "P6_3/mmc", "share_of_atoms": 0.727, "formation_energy_eV_per_atom": -1.633, "structure_is_by_analogy": true}, {"formula": "HfTe2", "space_group": "P-3m1", "share_of_atoms": 0.273, "formation_energy_eV_per_atom": -0.981, "structure_is_from": "the Materials Project"}], "energy_above_that_mixture_meV_per_atom": 7}, "notes_on_the_results": {"notes": ["Through its 6 Te, Tm shares edges with 3 Tm and 3 Hf. Through its 6 Te, Hf shares edges with 6 Tm. That count leaves out Cs.", "The relaxed crystal is itself among the listed phases, one from Alexandria.", "No moments survive from a start with parallel spins.", "The band gap is indirect, from Γ to the zone-boundary point k = (0, 1, 0). The least direct gap lies at Γ. Here k is in the reciprocal axes of the conventional cell.", "In VASP's r²SCAN, the gap with spin–orbit coupling is 0.77 eV, against 1.10 eV without it. Its band edges weren't searched for again with spin–orbit coupling, so its gap with that may be too wide."], "on_the_method": {"known_error": "On compounds with a large volume per atom in our tests, it missed measured formation enthalpies by 0.06 eV per atom and volumes by 1.7% on average. Its competing phases and elements may have used any of our builds. Put on one zero, their energies agreed within 0.13 meV per atom in nine of ten, but about one magnetic run in fifty ended in another state."}}, "run_times": {"relaxation_and_ground_state": ["The learned potential PET-OMat, first guess at the structure, which DFT may not use (11 atoms): 7 s on 4 vCPUs (AMD EPYC).", "Our DFT code, r²SCAN+rVV10 single point (11 atoms, 3×3×3 k-mesh, spin-polarised): 32 s on 4 vCPUs (Intel Xeon).", "Our DFT code, r²SCAN+rVV10 relaxation, 2 runs (11 atoms): 21 s (3×3×3 k-mesh, 6 steps) and 24 s (100 k-points, 2 steps) on 16 vCPUs (Intel Xeon).", "Our DFT code, r²SCAN+rVV10 single point with band energies, 2 runs (11 atoms, 3×3×3 k-mesh): 9 s (bands at 35 k-points) and 19 s (bands at 77 k-points) on 16 vCPUs (Intel Xeon).", "Our DFT code, r²SCAN+rVV10 single point with band energies (11 atoms, 3×3×3 k-mesh, bands at 15 k-points): 31 s on 4 vCPUs (Intel Xeon)."]}}